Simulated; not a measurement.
{"formula": "MnRhPd6", "space_group": "C2/m", "property": "plasma frequency and Fermi velocity", "method": {"name": "r²SCAN", "program": "The DFT code and BoltzTraP2 26.3.1", "known_error": "In our tests on 28 metals, its plasma frequencies missed the measured ones by 13% in the median and were mostly too high, most of all in the magnets Fe and FeSn, at 1.7 and 2.6 times the measured."}, "notes": ["BoltzTraP2 interpolated the bands from 15721 irreducible k-points. The sums over the Fermi surface are at 300 K, without spin–orbit coupling. The plasma frequency is Drude's, unscreened. All electrons are taken to have one mean free path λ, which isn't calculated. Correlations that make electrons heavier are left out.", "These are the figures of the magnetic order that is given, and can change much with that order.", "The remaining notes are on the crystal's structure and ground state.", "r²SCAN can give a metal moments that are too large, or that the real one lacks, and can choose the wrong order."], "caution": "The crystal's structure or ground state is in some doubt; see the notes after the results.", "structure": {"cell": {"a": 8.724, "b": 3.898, "c": 7.795, "beta": 116.63}, "sites": [["Mn", "2a", 0, 0, 0], ["Rh", "2c", 0, 0, 0.5], ["Pd", "4i", 0.2479, 0, 0.3742], ["Pd", "4i", 0.2506, 0, 0.8754], ["Pd", "4i", 0.4983, 0, 0.2507]], "relaxed_in": "r²SCAN", "starting_structure": "a calculated one from the Alexandria database"}, "values": {"plasma_frequency_eV": 3.8, "rms_fermi_velocity_1e5_m_per_s": 2.96, "resistivity_times_mean_free_path_1e-16_ohm_m2": 13.5, "lowest_plasma_frequency_eV": 3.68, "highest_plasma_frequency_eV": 3.9, "resistivity_times_mean_free_path_along_best_axis_1e-16_ohm_m2": 12.5, "resistivity_times_mean_free_path_along_worst_axis_1e-16_ohm_m2": 14.9, "spin_polarisation_of_current_percent": 43}, "ground_state": {"method": "r²SCAN", "program": "dft", "energy_above_hull_meV_per_atom": 58, "magnetic_order": "ferrimagnetic"}, "notes_on_the_results": {"notes": ["The plasma frequency is 3.90 eV at 14° from the normal to the bc plane, 3.81 along b and 3.68 at 14° from c, with a root mean square of 3.80.", "The resistivity times λ is 12.5 × 10⁻¹⁶ Ω m² along b, 13.3 at 2° from [101] and 14.9 at 5° from [10−1], with a harmonic mean of 13.5.", "The mean plasma frequency is 3.21 eV for the majority spin and 2.03 eV for the minority spin, which add in squares. In these sums the two spins have 0.22 and 0.71 states per eV and atom, with root-mean-square velocities of 5.15 and 1.81 × 10⁵ m/s. With one relaxation time, the current's spin polarisation is 43%, in favour of the majority spin.", "The remaining notes are on the crystal's structure and ground state.", "In its magnetic order, a distortion shifts atoms by up to 0.02 Å, which is averaged out in the structure that is given.", "The ground state leaves out spin–orbit coupling, which is strong on Rh, and can change or remove the moments, and with them the order and any gap."]}, "run_times": {"this_property": ["r²SCAN single point with band energies, 102 runs (16 atoms, 450 k-points, spin-polarised): from 63 s (bands at 112 k-points) to 2.2 min (bands at 262 k-points) on 16 vCPUs (AMD EPYC), summing to 2.6 h.", "BoltzTraP2, band interpolation and Boltzmann transport, 4 runs (16 atoms): from 10 s (25 bands, 112 irreducible k-points) to 38 s (27 bands, 1,926 irreducible k-points) on 4 vCPUs (AMD EPYC), summing to 78 s.", "BoltzTraP2, band interpolation and Boltzmann transport, 2 runs (16 atoms, 27 bands): 91 s (5,503 irreducible k-points) and 15 min (15,721 irreducible k-points) on 32 vCPUs (AMD EPYC).", "Together these used 50 vCPU-hours."]}}